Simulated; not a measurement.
{"formula": "Cr3Ni2N", "space_group": "P4_132", "property": "Bader charges", "method": {"name": "r²SCAN, with Bader's analysis of the density", "program": "our DFT code", "known_error": "In our tests on over 100 crystals, our DFT code's and VASP's mean charges of an element differed by 0.01 e in the median, and by about 0.3 e at most, in perchlorates, where our DFT code's match a calculation with all the electrons."}, "notes": ["Sites are numbered by element in the order of the structure's list, and are given only where an element's atoms differ by 0.05 e or more.", "A range is over the atoms of one site, which the magnetic order or its distortion makes unlike.", "A Bader charge is not an oxidation state: in a salt it's usually smaller, and in an alloy it also counts how the atoms share the space.", "Our own script averages the atoms' charges, and gives any maximum of the density on a bond between two like atoms of a non-metal or metalloid to those atoms.", "Electrons between the atoms, as in an electride, count as an atom's unless the density has a maximum there.", "The remaining notes are on the crystal's structure and ground state.", "r²SCAN can give a metal moments that are too large, or that the real one lacks, and can choose the wrong order.", "r²SCAN puts the magnetic metals Cr, Fe and Co too low in energy beside many of their compounds, so this crystal's energy above the hull may be too high."], "caution": "The crystal's structure or ground state is in some doubt; see the notes after the results.", "structure": {"cell": {"a": 6.371}, "sites": [["Cr", "12d", 0.125, 0.2072, 0.4572], ["Ni", "8c", 0.07, 0.07, 0.07], ["N", "4a", 0.375, 0.375, 0.375]], "relaxed_in": "r²SCAN", "starting_structure": "a calculated one from the Alexandria database"}, "values": {"mean_charges_e": {"Cr": 0.91, "Ni": -0.57, "N": -1.6}, "charges_of_unlike_sites_e": {"Cr": {"from": 0.88, "to": 0.93}}, "mean_basin_volumes_Å3": {"Cr": 9.8, "Ni": 13.0, "N": 9.1}}, "ground_state": {"method": "r²SCAN", "program": "our DFT code", "energy_above_hull_meV_per_atom": 67, "magnetic_order": "antiferromagnetic"}, "notes_on_the_results": {"notes": ["The remaining notes are on the crystal's structure and ground state.", "A non-collinear magnetic order, of which none was calculated, is likely to be lower.", "In its magnetic order, a distortion shifts atoms by up to 0.07 Å, which is averaged out in the structure that is given."]}, "run_times": {"this_property": ["Our DFT code, r²SCAN single point with Bader charges (48 atoms, 250 k-points, spin-polarised): 9.5 min on 16 vCPUs (AMD EPYC)."]}}